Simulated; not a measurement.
{"series": "Ions by the loss of OEt from TiClₙ(OEt), in the gas", "what_changes": "the number of Cl ligands, n", "about": "These values are gathered from the members' own records, and the series may have further members that aren't given here. A pair of members is compared in the methods that have both. The methods disagree on it if two put it in opposite orders, each by more than any stated margin, and it's otherwise too close to tell if one is within that margin. Signs are counted likewise. A percentage is null where the mean size is within the margin. Agreement between methods doesn't show that they're right.", "quantities": [{"quantity": "the threshold at 0 K of dissociative attachment, with the electron on what is lost, in eV", "methods_and_checks": ["A threshold is the least energy that an electron has to bring for the parts at rest, with no barrier or resonance calculated, and a negative one means that the step gives out energy. Single points in PySCF, in a triple-zeta basis with diffuse functions (quadruple zeta for CCSD(T)), on ωB97X-D3(BJ) structures, with a shared spin–orbit shift and, unless the value is vertical, zero-point energy. A member may never have been made. Each ion has the lowest form that any start reached. Other isomers weren't searched for, and may lie lower. Thresholds of attachment aren't checked against measurements."], "members": [{"member": "e⁻ + Ti(OEt) → Ti + OEt⁻", "note": "The methods disagree on the spin of Ti(OEt): the doublet is lower in ωB97M-V, by up to 0.07 eV. The relaxed Ti(OEt) is taken as the quartet in every method. The methods disagree on the spin of Ti: the quintet is lower in r²SCAN-D4, by up to 0.37 eV. The relaxed Ti is taken as the triplet in every method.", "ωB97M-V": 2.22, "PBE0-D3(BJ)": 2.64, "r²SCAN-D4": 3.01, "B2GP-PLYP-D3(BJ)": 2.23, "CCSD(T)": 2.24}, {"member": "e⁻ + TiCl(OEt) → TiCl + OEt⁻", "ωB97M-V": 3.18, "PBE0-D3(BJ)": 3.15, "r²SCAN-D4": 3.16, "B2GP-PLYP-D3(BJ)": 3.34, "CCSD(T)": 3.47}, {"member": "e⁻ + TiCl2(OEt) → TiCl2 + OEt⁻", "ωB97M-V": 2.86, "PBE0-D3(BJ)": 2.93, "r²SCAN-D4": 3.07, "B2GP-PLYP-D3(BJ)": 3.02, "CCSD(T)": 3.14}, {"member": "e⁻ + TiCl3(OEt) → TiCl3 + OEt⁻", "note": "ωB97M-V is 0.42 eV from CCSD(T) for this value, so the main value is unsure.", "ωB97M-V": 2.28, "PBE0-D3(BJ)": 2.43, "r²SCAN-D4": 2.67, "B2GP-PLYP-D3(BJ)": 2.71, "CCSD(T)": 2.7}], "agreement": {"margin": 0.05, "all methods": {"on_each_member's_sign": {"agree": 4, "disagree": 0}, "on_each_pair's_order": {"agree": 5, "disagree": 1}}, "PBE0-D3(BJ) against ωB97M-V": {"on_each_member's_sign": {"agree": 4, "disagree": 0}, "on_each_pair's_order": {"agree": 5, "disagree": 1}, "mean_difference": 0.153, "mean_absolute_difference_as_percent_of_the_mean_size": 6.4, "mean_absolute_difference_in_changes_between_members_as_percent_of_their_mean_size": 41.3}, "r²SCAN-D4 against ωB97M-V": {"on_each_member's_sign": {"agree": 4, "disagree": 0}, "on_each_pair's_order": {"agree": 5, "disagree": 1}, "mean_difference": 0.342, "mean_absolute_difference_as_percent_of_the_mean_size": 13.4, "mean_absolute_difference_in_changes_between_members_as_percent_of_their_mean_size": 75.4}, "B2GP-PLYP-D3(BJ) against ωB97M-V": {"on_each_member's_sign": {"agree": 4, "disagree": 0}, "on_each_pair's_order": {"agree": 6, "disagree": 0}, "mean_difference": 0.19, "mean_absolute_difference_as_percent_of_the_mean_size": 7.2, "mean_absolute_difference_in_changes_between_members_as_percent_of_their_mean_size": 36.4}, "CCSD(T) against ωB97M-V": {"on_each_member's_sign": {"agree": 4, "disagree": 0}, "on_each_pair's_order": {"agree": 6, "disagree": 0}, "mean_difference": 0.253, "mean_absolute_difference_as_percent_of_the_mean_size": 9.6, "mean_absolute_difference_in_changes_between_members_as_percent_of_their_mean_size": 35.0}}}, {"quantity": "the threshold at 0 K of dissociative ionisation, in eV", "methods_and_checks": ["A threshold is the least energy that an electron has to bring for the parts at rest, with no barrier or resonance calculated, and a negative one means that the step gives out energy. Single points in PySCF, in a triple-zeta basis with diffuse functions (quadruple zeta for CCSD(T)), on ωB97X-D3(BJ) structures, with a shared spin–orbit shift and, unless the value is vertical, zero-point energy. A member may never have been made. Each ion has the lowest form that any start reached. Other isomers weren't searched for, and may lie lower. The check that follows covers only the members that are marked as within it. On 16 measured thresholds of dissociative ionisation (of halomethanes, three hydrides and three carbonyls), ωB97M-V is off by a mean of 0.25 eV (2.1%), which passes the limit of 3% that was set beforehand, as do its trends."], "members": [{"member": "e⁻ + Ti(OEt) → Ti⁺ + OEt + 2 e⁻", "note": "The methods disagree on the spin of Ti(OEt): the doublet is lower in ωB97M-V, by up to 0.07 eV. The relaxed Ti(OEt) is taken as the quartet in every method. ωB97M-V is 0.61 eV from CCSD(T) for this value, so the main value is unsure. Its own record has more doubts.", "ωB97M-V": 10.37, "PBE0-D3(BJ)": 10.51, "r²SCAN-D4": 10.62, "B2GP-PLYP-D3(BJ)": 10.65, "CCSD(T)": 10.98}, {"member": "e⁻ + TiCl(OEt) → TiCl⁺ + OEt + 2 e⁻", "note": "ωB97M-V is 0.49 eV from CCSD(T) for this value, so the main value is unsure. OEt keeps 1 imaginary mode, of up to 64i cm⁻¹, which pushing the atoms that way didn't remove.", "ωB97M-V": 11.64, "PBE0-D3(BJ)": 11.67, "r²SCAN-D4": 11.84, "B2GP-PLYP-D3(BJ)": 11.91, "CCSD(T)": 12.13}, {"member": "e⁻ + TiCl3(OEt) → TiCl3⁺ + OEt + 2 e⁻", "note": "OEt keeps 1 imaginary mode, of up to 64i cm⁻¹, which pushing the atoms that way didn't remove.", "ωB97M-V": 13.0, "PBE0-D3(BJ)": 12.87, "r²SCAN-D4": 12.84, "B2GP-PLYP-D3(BJ)": 13.08, "CCSD(T)": 13.21}], "agreement": {"margin": 0.05, "all methods": {"on_each_member's_sign": {"agree": 3, "disagree": 0}, "on_each_pair's_order": {"agree": 3, "disagree": 0}}, "PBE0-D3(BJ) against ωB97M-V": {"on_each_member's_sign": {"agree": 3, "disagree": 0}, "on_each_pair's_order": {"agree": 3, "disagree": 0}, "mean_difference": 0.0133, "mean_absolute_difference_as_percent_of_the_mean_size": 0.9, "mean_absolute_difference_in_changes_between_members_as_percent_of_their_mean_size": 10.3}, "r²SCAN-D4 against ωB97M-V": {"on_each_member's_sign": {"agree": 3, "disagree": 0}, "on_each_pair's_order": {"agree": 3, "disagree": 0}, "mean_difference": 0.0967, "mean_absolute_difference_as_percent_of_the_mean_size": 1.7, "mean_absolute_difference_in_changes_between_members_as_percent_of_their_mean_size": 15.6}, "B2GP-PLYP-D3(BJ) against ωB97M-V": {"on_each_member's_sign": {"agree": 3, "disagree": 0}, "on_each_pair's_order": {"agree": 3, "disagree": 0}, "mean_difference": 0.21, "mean_absolute_difference_as_percent_of_the_mean_size": 1.8, "mean_absolute_difference_in_changes_between_members_as_percent_of_their_mean_size": 7.6}, "CCSD(T) against ωB97M-V": {"on_each_member's_sign": {"agree": 3, "disagree": 0}, "on_each_pair's_order": {"agree": 3, "disagree": 0}, "mean_difference": 0.437, "mean_absolute_difference_as_percent_of_the_mean_size": 3.7, "mean_absolute_difference_in_changes_between_members_as_percent_of_their_mean_size": 15.2}}}, {"quantity": "the threshold at 0 K of dissociative attachment, with the electron on what remains, in eV", "methods_and_checks": ["A threshold is the least energy that an electron has to bring for the parts at rest, with no barrier or resonance calculated, and a negative one means that the step gives out energy. Single points in PySCF, in a triple-zeta basis with diffuse functions (quadruple zeta for CCSD(T)), on ωB97X-D3(BJ) structures, with a shared spin–orbit shift and, unless the value is vertical, zero-point energy. A member may never have been made. Each ion has the lowest form that any start reached. Other isomers weren't searched for, and may lie lower. Thresholds of attachment aren't checked against measurements."], "members": [{"member": "e⁻ + Ti(OEt) → Ti⁻ + OEt", "note": "The methods disagree on the spin of Ti(OEt): the doublet is lower in ωB97M-V, by up to 0.07 eV. The relaxed Ti(OEt) is taken as the quartet in every method. OEt keeps 1 imaginary mode, of up to 64i cm⁻¹, which pushing the atoms that way didn't remove.", "ωB97M-V": 3.71, "PBE0-D3(BJ)": 3.71, "r²SCAN-D4": 3.68, "B2GP-PLYP-D3(BJ)": 3.95, "CCSD(T)": 3.99}, {"member": "e⁻ + TiCl(OEt) → TiCl⁻ + OEt", "note": "OEt keeps 1 imaginary mode, of up to 64i cm⁻¹, which pushing the atoms that way didn't remove.", "ωB97M-V": 3.56, "PBE0-D3(BJ)": 3.63, "r²SCAN-D4": 3.78, "B2GP-PLYP-D3(BJ)": 3.82, "CCSD(T)": 3.84}, {"member": "e⁻ + TiCl3(OEt) → TiCl3⁻ + OEt", "note": "ωB97M-V is 0.75 eV from CCSD(T) for this value, so the main value is unsure. CCSD(T) is unsure, since its triples move it by 0.98 eV for this value. Its own record has more doubts.", "ωB97M-V": 1.65, "PBE0-D3(BJ)": 1.85, "r²SCAN-D4": 2.33, "B2GP-PLYP-D3(BJ)": 2.32, "CCSD(T)": 2.4}], "agreement": {"margin": 0.05, "all methods": {"on_each_member's_sign": {"agree": 3, "disagree": 0}, "on_each_pair's_order": {"agree": 2, "disagree": 1}}, "PBE0-D3(BJ) against ωB97M-V": {"on_each_member's_sign": {"agree": 3, "disagree": 0}, "on_each_pair's_order": {"agree": 3, "disagree": 0}, "mean_difference": 0.09, "mean_absolute_difference_as_percent_of_the_mean_size": 3.0, "mean_absolute_difference_in_changes_between_members_as_percent_of_their_mean_size": 9.7}, "r²SCAN-D4 against ωB97M-V": {"on_each_member's_sign": {"agree": 3, "disagree": 0}, "on_each_pair's_order": {"agree": 2, "disagree": 1}, "mean_difference": 0.29, "mean_absolute_difference_as_percent_of_the_mean_size": 10.4, "mean_absolute_difference_in_changes_between_members_as_percent_of_their_mean_size": 34.5}, "B2GP-PLYP-D3(BJ) against ωB97M-V": {"on_each_member's_sign": {"agree": 3, "disagree": 0}, "on_each_pair's_order": {"agree": 3, "disagree": 0}, "mean_difference": 0.39, "mean_absolute_difference_as_percent_of_the_mean_size": 13.1, "mean_absolute_difference_in_changes_between_members_as_percent_of_their_mean_size": 20.9}, "CCSD(T) against ωB97M-V": {"on_each_member's_sign": {"agree": 3, "disagree": 0}, "on_each_pair's_order": {"agree": 3, "disagree": 0}, "mean_difference": 0.437, "mean_absolute_difference_as_percent_of_the_mean_size": 14.7, "mean_absolute_difference_in_changes_between_members_as_percent_of_their_mean_size": 22.8}}}]}